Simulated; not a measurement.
{"formula": "SrRuF6", "space_group": "R-3m", "property": "Bader charges", "method": {"name": "r²SCAN, with Bader's analysis of the density", "program": "our DFT code", "known_error": "In our tests on over 100 crystals, our DFT code's and VASP's mean charges of an element differed by 0.01 e in the median, and by about 0.3 e at most, in perchlorates, where our DFT code's match a calculation with all the electrons."}, "notes": ["A Bader charge is not an oxidation state: in a salt it's usually smaller, and in an alloy it also counts how the atoms share the space.", "Our own script averages the atoms' charges, and gives any maximum of the density on a bond between two like atoms of a non-metal or metalloid to those atoms.", "The remaining notes are on the crystal's structure and ground state.", "r²SCAN can choose the wrong magnetic order, or give one to a crystal that really has none."], "caution": "The crystal's structure or ground state is in some doubt; see the notes after the results.", "structure": {"cell": {"a": 7.235, "c": 7.005}, "sites": [["Sr", "3a", 0, 0, 0], ["Ru", "3b", 0, 0, 0.5], ["F", "18h", 0.1209, 0.8791, 0.6683]], "relaxed_in": "r²SCAN", "starting_structure": "a calculated one from the Alexandria database"}, "values": {"mean_charges_e": {"Sr": 1.79, "Ru": 2.2, "F": -0.67}, "mean_basin_volumes_Å3": {"Sr": 16.7, "Ru": 10.5, "F": 13.1}}, "ground_state": {"method": "r²SCAN", "program": "our DFT code", "energy_above_hull_meV_per_atom": 0, "magnetic_order": "antiferromagnetic"}, "notes_on_the_results": {"notes": ["The remaining notes are on the crystal's structure and ground state.", "In its magnetic order, a distortion strains the crystal by up to 2.2% and shifts atoms by up to 0.03 Å, which is averaged out in the structure that is given.", "Without a U, the gap in r²SCAN of a compound with moments on an open d shell can be several times too narrow.", "The ground state leaves out spin–orbit coupling, which is strong on Ru, and can change or remove the moments, and with them the order and any gap."]}, "run_times": {"this_property": ["Our DFT code, r²SCAN single point with Bader charges (16 atoms, 216 k-points, spin-polarised): 35 s on 16 vCPUs (AMD EPYC)."]}}